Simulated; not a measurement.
{"formula": "K3ErSi3O8(OH)2", "space_group": "Pnma", "property": "point defect", "of": {"defect": "H vacancy"}, "method": {"name": "r²SCAN supercell at one k-point, searched from several starting structures in PBEsol, corrected for its size, and set against HSE06's band edges", "program": "VASP 6.6.1, with our DFT code for the band edges and the permittivity, and pydefect 0.10.1 for the correction"}, "notes": ["Aligned by the mean electrostatic potential, HSE06's valence-band top lies 0.81 eV below r²SCAN's, and its conduction-band bottom 0.24 eV above r²SCAN's, whose gap is 5.49 eV with the supercell's settings. The 4f electrons of Er are held in the core, so any band edge, level or trapping that they would bring is left out. Unless it is said below, a deep level stays put while those edges move, so its depth changes by that edge's shift.", "The remaining notes are on the crystal's structure and ground state.", "Er is calculated as trivalent, with its 4f electrons held in the core, so their moment and levels are left out. Its PAW file is pslibrary's, regenerated with an added f projector that was set by agreement with VASP.", "The gap in r²SCAN is usually too narrow, but the 4f levels that are left out, above all Pr's and Tb's, can really lie inside a wide gap, and make the real one narrower still."], "caution": "Some of these results are doubtful; see the notes after them.", "structure": {"cell": {"a": 13.141, "b": 13.466, "c": 5.846}, "sites": [["K", "4c", 0.1273, 0.25, 0.0815], ["K", "8d", 0.1379, 0.0151, 0.4135], ["Er", "4c", 0.4596, 0.25, 0.9135], ["H", "8d", 0.0713, 0.0619, 0.8859], ["Si", "4c", 0.2474, 0.25, 0.5853], ["Si", "8d", 0.0986, 0.6035, 0.9126], ["O", "4c", 0.1261, 0.25, 0.5756], ["O", "4c", 0.2962, 0.25, 0.8351], ["O", "8d", 0.0313, 0.6307, 0.1354], ["O", "8d", 0.0429, 0.6305, 0.6765], ["O", "8d", 0.1305, 0.0166, 0.9133], ["O", "8d", 0.2128, 0.6532, 0.9336]], "relaxed_in": "r²SCAN", "starting_structure": "a calculated one from the Materials Project"}, "values": {"host_band_gap_eV": 6.53, "stable_charges": [1, 0, -1], "transition_levels": [{"charges": "+1/0", "above_valence_band_eV": 1.38, "below_conduction_band_eV": 5.15}, {"charges": "0/-1", "above_valence_band_eV": 1.94, "below_conduction_band_eV": 4.59}], "formation_energy_with_fermi_level_at_valence_band_top_eV": {"+1": 0.33, "0": 1.71, "-1": 3.65}, "formation_energy_with_fermi_level_in_mid_gap_eV": 0.38, "growth_for_these_energies": {"favours_the_defect": "most", "chemical_potentials_from_elements_at_0_K_eV": {"H": -1.29}, "in_equilibrium_with": ["O₂ gas at 1000 K and 1 bar", "solid K₃ErSi₃O₉ from OQMD"]}, "opposite_growth": {"chemical_potentials_from_elements_at_0_K_eV": {"H": -0.71}, "in_equilibrium_with": ["H₂ gas at 1000 K and 1 bar"], "adds_to_formation_energy_eV": 0.58}, "unpaired_electrons": {"+1": 0, "0": 1, "-1": 0}, "capture_of_a_carrier": {"charge_before": 0, "captures": "electron", "zero_phonon_line_eV": 4.6, "relaxation_energy_eV": 1.77, "mean_phonon_energy_meV": 71, "huang_rhys_factor": null, "classical_barrier_to_nonradiative_capture_eV": null, "emission_peak_if_radiative_eV": 2.82, "emission_width_at_300_K_eV": 0.89}}, "ground_state": {"method": "r²SCAN", "program": "our DFT code", "energy_above_hull_meV_per_atom": 0, "magnetic_order_without_4f_moments": "none"}, "notes_on_the_results": {"notes": ["Charges from +1 to −1 were calculated, in a supercell of 152 atoms whose images lie 11.7 Å apart. There, at one mean-value k-point, away from Γ, VASP relaxed about nine defect structures with PBEsol, and then, with r²SCAN, the best at each charge that the defect held. A relaxation stops, often at its first step in the second functional, once it is predicted to gain under 4 meV more in the first or 8 meV in the second, and that gain is counted. One that runs out of steps may have up to 50 meV left. The size correction (after Kumagai and Oba) uses a static permittivity of 6.5 to 12.2 by axis.", "At a charge of −1, its nearest O (at first 1.00 Å away) moves about 0.2 Å outwards. At a charge of 0, with one unpaired electron and 87% of the atoms' spin on two O, its nearest O (at first 1.00 Å away) moves about 0.15 Å inwards. At a charge of +1, its nearest O (at first 1.00 Å away) moves about 0.45 Å inwards, and two O have formed a bond of 1.50 Å.", "At a charge of 0 the defect can capture an electron from the conduction-band bottom, which frees 4.60 eV. The atoms then move, and give 1.77 eV to phonons, so the emission peaks at 2.82 eV. Of that relaxation, 0.42 eV is the correction for the cell's size, mostly for the ions' polarisation beyond it. The motion and its forces are only those within the cell. By the forces that set off that motion, the phonons' mean energy is 71 meV. That makes the band 0.84 eV wide at half its height in the cold, and 0.89 eV at 300 K. The classical barrier to capture and the Huang–Rhys factor are too sensitive to the small forces that were left on the initial structure to be given. Any error in HSE06's gap passes into these energies. Stiff modes rule the phonons' mean energy, and far softer ones may rule the atoms' motion, so a Huang–Rhys factor made from that energy couldn't be trusted. In our tests in GaN, this method's emission peaks were 0.15 to 0.9 eV too low.", "H₂ and O₂ are taken as no richer than at 1000 K and 1 bar, and all else is at 0 K. With the Fermi level less than 2.88 eV below the conduction-band bottom its energy is below zero, so it would form until it had pushed the Fermi level back.", "HSE06 often makes so wide a gap too narrow, by a few tenths of an eV or, in the widest, by over 2 eV, so levels may lie further from one edge or both than is given, and one just inside the true gap may be missed. The edges' error also passes into the formation energies of charged states, and of those with a shallow or localised carrier.", "At positive charges the search also started with the atom that has lost its H bonded to a neighbouring one. Where that left a charge with several likely forms, r²SCAN relaxed each, and chose among them. A lower form that none of the starts leads to isn't ruled out."], "on_the_method": {"known_error": "This sort of defect wasn't checked systematically, but donors' levels deeper than 0.1 eV were 0.4 eV from measured ones on average, and anion vacancies' 0.6 eV; formation energies were 0.5 eV off for Schottky and Frenkel pairs, nearly all in halides, and a like calculation of neutral oxygen vacancies was 0.8 eV off."}}, "run_times": {"this_property": ["Our DFT code, r²SCAN single point (76 atoms, 8 k-points): 34 s on 4 vCPUs (AMD EPYC).", "Our DFT code, HSE06 single point (76 atoms, 6 k-points): 3.7 min on 32 vCPUs (AMD EPYC).", "Our DFT code, r²SCAN single point with band energies (76 atoms, 45 k-points, bands at 4 k-points): 25 s on 16 vCPUs (AMD EPYC).", "Our DFT code, r²SCAN DFPT Γ-point phonons, permittivity and Born charges with their ground state (76 atoms, 8 k-points): 67 min on 16 vCPUs (AMD EPYC).", "pydefect, finite-size charge corrections, 10 runs: 2 to 5 s each on 4 vCPUs, summing to 37 s.", "Its runs, timed or not, include those on the perfect crystal, and any on an element, but not those behind its hull of competing phases."]}}